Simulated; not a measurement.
{"formula": "CaIr2Si", "space_group": "I4_1/amd", "property": "Bader charges", "method": {"name": "r²SCAN, with Bader's analysis of the density", "program": "our DFT code", "known_error": "In our tests on over 100 crystals, our DFT code's and VASP's mean charges of an element differed by 0.01 e in the median, and by about 0.3 e at most, in perchlorates, where our DFT code's match a calculation with all the electrons."}, "notes": ["Sites are numbered by element in the order of the structure's list, and are given only where an element's atoms differ by 0.05 e or more.", "A Bader charge is not an oxidation state: in a salt it's usually smaller, and in an alloy it also counts how the atoms share the space.", "Our own script averages the atoms' charges, and gives any maximum of the density on a bond between two like atoms of a non-metal or metalloid to those atoms.", "Electrons between the atoms, as in an electride, count as an atom's unless the density has a maximum there.", "The values leave out spin–orbit coupling."], "caution": "The crystal's structure or ground state is in some doubt; see the notes after the results.", "values": {"mean_charges_e": {"Ca": 1.43, "Ir": -1.4, "Si": 1.37}, "charges_of_unlike_sites_e": {"Ir1": -1.49, "Ir2": -1.5, "Ir3": -1.31}, "mean_basin_volumes_Å3": {"Ca": 12.6, "Ir": 24.8, "Si": 10.0}}, "structure": {"origin_choice": 2, "cell": {"a": 4.161, "c": 33.366}, "sites": [["Ca", "8e", 0, 0.25, 0.0492], ["Ir", "4a", 0, 0.75, 0.125], ["Ir", "4b", 0, 0.25, 0.375], ["Ir", "8e", 0, 0.25, 0.2318], ["Si", "8e", 0, 0.25, 0.1615]], "relaxed_in": "r²SCAN", "starting_structure": "a calculated one, made by putting other elements into a structure from the Materials Project or the Crystallography Open Database and relaxing it with the learned potential PET-OMat"}, "ground_state": {"method": "r²SCAN", "program": "our DFT code", "energy_above_hull_meV_per_atom": 12, "magnetic_order": "ferrimagnetic", "kind_of_order_is_decided_in_this_method": false}, "notes_on_the_results": {"notes": ["The remaining notes are on the crystal's structure and ground state.", "The magnetic order is undecided, since the lowest states are too close to rank with confidence. DFT often gives a metal weak moments that the real one lacks, so this one's may not be real."]}, "run_times": {"this_property": ["Our DFT code, r²SCAN single point with Bader charges (32 atoms, 196 k-points, spin-polarised): 3.2 min on 16 vCPUs (AMD EPYC)."]}}